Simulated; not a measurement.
{"formula": "GdTa4O12", "space_group": "Pm", "property": "electric field gradients and quadrupole couplings", "method": {"name": "r²SCAN", "program": "dft", "known_error": "In our tests on 74 crystals, none a known magnet or with a U, 83 quadrupole couplings lay typically 10% from the measured ones, but small ones can be far off, and in four salts with nearly degenerate d orbitals Fe's Mössbauer splittings were mostly 1.6 to 3 times too large."}, "notes": ["The gradients are for atoms at rest. Vzz is the tensor's principal value of largest size. A coupling is the size of eQVzz/h, for the isotope's tabulated quadrupole moment Q (Stone, IAEA, INDC(NDS)-0833, 2021). A site's number counts its element's sites in the structure's order.", "Spin–orbit coupling is left out, which can move the gradients at and beside Gd and Ta. In our tests it moved some heavy elements' by next to nothing, and Bi's in Bi₂Se₃ by over half.", "The gradient at Gd is less sure than the known error says: in our tests on three metals, Gd's was 0.4 to 1.6 times the measured one.", "The gradients are those of the magnetic state, whose order, uneven filling of the orbitals or slight distortion can give a site a gradient or an asymmetry that the structure's symmetry forbids. Where it makes a site's atoms differ, the largest is given. An NQR line leaves out the hyperfine field of that order, which would split it.", "The remaining notes are on the crystal's structure and ground state.", "r²SCAN can choose the wrong magnetic order, or give one to a crystal that really has none."], "caution": "Some of these results are doubtful; see the notes after them.", "structure": {"cell": {"a": 5.4, "b": 7.863, "c": 5.457, "beta": 90.64}, "sites": [["Gd", "1a", 0, 0, 0], ["Ta", "2c", 0.0021, 0.2688, 0.5303], ["Ta", "2c", 0.5001, 0.2567, 0.0361], ["O", "1a", 0.5735, 0, 0.0622], ["O", "1a", 0.9477, 0, 0.5338], ["O", "1b", 0.0916, 0.5, 0.5447], ["O", "1b", 0.4495, 0.5, 0.0143], ["O", "2c", 0.2049, 0.2065, 0.2521], ["O", "2c", 0.2598, 0.1956, 0.7758], ["O", "2c", 0.7143, 0.2812, 0.3278], ["O", "2c", 0.7888, 0.2527, 0.8262]], "relaxed_in": "r²SCAN", "starting_structure": "a calculated one from the Materials Project"}, "values": {"sites": {"Gd": {"Vzz_1e21_V_per_m2": 10.7, "asymmetry": 0.07, "isotope": "155Gd", "quadrupole_coupling_size_MHz": 328, "highest_NQR_line_MHz": 164}, "Ta1": {"Vzz_1e21_V_per_m2": -15.0, "asymmetry": 0.86, "isotope": "181Ta", "quadrupole_coupling_size_MHz": 1149, "highest_NQR_line_MHz": 227}, "Ta2": {"Vzz_1e21_V_per_m2": -8.74, "asymmetry": 0.84, "isotope": "181Ta", "quadrupole_coupling_size_MHz": 670, "highest_NQR_line_MHz": 133}, "O1": {"Vzz_1e21_V_per_m2": -3.42, "asymmetry": 0.7, "Vzz_axis": "along c", "isotope": "17O", "quadrupole_coupling_size_MHz": 2.11, "highest_NQR_line_MHz": 0.588}, "O2": {"Vzz_1e21_V_per_m2": 17.4, "asymmetry": 0.3, "Vzz_axis": "along a", "isotope": "17O", "quadrupole_coupling_size_MHz": 10.8, "highest_NQR_line_MHz": 3.17}, "O3": {"Vzz_1e21_V_per_m2": -1.43, "asymmetry": 0.77, "Vzz_axis": "at 79° to its shortest bond (to Ta)", "isotope": "17O", "quadrupole_coupling_size_MHz": 0.885, "highest_NQR_line_MHz": 0.243}, "O4": {"Vzz_1e21_V_per_m2": 1.1, "asymmetry": 0.93, "Vzz_axis": "along b (towards a neighbouring Ta)", "isotope": "17O", "quadrupole_coupling_size_MHz": 0.68, "highest_NQR_line_MHz": 0.182}, "O5": {"Vzz_1e21_V_per_m2": 2.77, "asymmetry": 0.66, "Vzz_axis": "towards a neighbouring Ta", "isotope": "17O", "quadrupole_coupling_size_MHz": 1.71, "highest_NQR_line_MHz": 0.479}, "O6": {"Vzz_1e21_V_per_m2": -2.51, "asymmetry": 0.92, "Vzz_axis": "at 87° to its shortest bond (to Ta)", "isotope": "17O", "quadrupole_coupling_size_MHz": 1.55, "highest_NQR_line_MHz": 0.415}, "O7": {"Vzz_1e21_V_per_m2": -1.73, "asymmetry": 0.76, "Vzz_axis": "at 74° to its shortest bond (to Ta)", "isotope": "17O", "quadrupole_coupling_size_MHz": 1.07, "highest_NQR_line_MHz": 0.295}, "O8": {"Vzz_1e21_V_per_m2": 2.53, "asymmetry": 0.73, "Vzz_axis": "at 19° to its shortest bond (to Ta)", "isotope": "17O", "quadrupole_coupling_size_MHz": 1.56, "highest_NQR_line_MHz": 0.432}}}, "ground_state": {"method": "r²SCAN", "program": "dft", "energy_above_hull_meV_per_atom": 98, "magnetic_order": "ferromagnetic", "kind_of_order_is_decided_in_this_method": false}, "notes_on_the_results": {"notes": ["By Löwdin's projections, O1's p orbital along the axis of Vzz holds 1.71 electrons, and the two across it 1.64 each on average; O2's p orbital along the axis of Vzz holds 1.20 electrons, and the two across it 1.74 each on average; O5's p orbital along the axis of Vzz holds 1.61 electrons, and the two across it 1.68 each on average. These counts move charge from anions to cations, so they compare only between sites with like neighbours, and to about 0.03 electron. In our tests such counts followed large changes of a gradient, but not always those of about 10%.", "Where the asymmetry is near 1, Vzz's sign and axis say little.", "The remaining notes are on the crystal's structure and ground state.", "The crystal's relaxation began in space group Amm2 with 17 atoms in the primitive cell, and didn't keep that symmetry.", "The magnetic order is undecided, since the lowest states are too close to rank with confidence.", "The gap depends on the order: in r²SCAN and on the same k-points, another state, with opposed spins and no net moment, has a gap that is 0.07 eV wider.", "In r²SCAN, a gap as narrow as this crystal's is often half the real one, or less."]}, "run_times": {"this_property": ["r²SCAN single point with electric field gradients (68 atoms, 128 k-points, spin-polarised): 32 min on 16 vCPUs (AMD EPYC).", "r²SCAN single point (68 atoms, 128 k-points, spin-polarised): 30 min on 16 vCPUs (AMD EPYC).", "Together these used 17 vCPU-hours."]}}